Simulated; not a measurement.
{"formula": "La7Cu3", "space_group": "P6_3mc", "property": "orbital make-up of the electronic states", "method": {"name": "r²SCAN, with Löwdin's projections of the states", "program": "our DFT code", "known_error": "In our tests on 61 crystals, our DFT code and VASP agreed within 0.05 eV on a centre and 1 point on a share nine times in ten, but another choice of orbitals often changes a share by 10 to 60% of itself, and typically moves a centre by 0.1 eV, or by 0.3 for an early metal's d and 0.7 for a metal's p."}, "notes": ["Our DFT code projects the states on free atoms' orbitals, made orthogonal by Löwdin's method, and our own script averages over energy, so counts and shares are approximate.", "The remaining notes are on the crystal's structure and ground state.", "r²SCAN can give a metal moments that are too large, or that the real one lacks, and can choose the wrong order."], "structure": {"cell": {"a": 10.355, "c": 6.52}, "sites": [["La", "2b", "1/3", "2/3", 0], ["La", "6c", 0.1265, 0.8735, 0.1645], ["La", "6c", 0.4597, 0.5403, 0.4734], ["Cu", "6c", 0.19, 0.81, 0.7398]], "relaxed_in": "r²SCAN", "starting_structure": "a calculated one from the Alexandria database"}, "values": {"filled_shells": null, "shares_at_the_fermi_level_percent": null}, "ground_state": {"method": "r²SCAN", "program": "our DFT code", "energy_above_hull_meV_per_atom": 14, "magnetic_order": "antiferromagnetic"}, "notes_on_the_results": {"notes": ["A run for this analysis departs from the ground state's: a moment differs by 0.27 μB. So one of the two isn't converged, or they are in different states. For that reason its figures, which follow, don't count as the crystal's values. Filled states per atom, of the shells that this analysis covers, with their centre, and in brackets their mean energies around the 10% and the 90% mark: La 5d, 2.3 electrons at −1.15 eV (−3.39 to −0.20); La 4f, 0.1 electrons at −1.03 eV (−3.32 to −0.13); Cu 3d, 9.6 electrons at −3.31 eV (−3.48 to −3.14). Energies are from the Fermi level, and states are counted down to −12 eV, or −17 for La 5d. A shell may have gaps between its marks, and a little weight in a distant band can pull either one far out. The d shell of La is wide enough to take in part of its neighbours' states, so its count can be too high. The f shell of La is empty in the free atom, so what is counted in it is mixed in from other states, and depends much on the projection.", "A run for this analysis departs from the ground state's: a moment differs by 0.27 μB. So one of the two isn't converged, or they are in different states. For that reason its figures, which follow, don't count as the crystal's values. States at the Fermi level, per eV and per atom of each element: La 5d 0.911, La 4f 0.091 and Cu 3d 0.060. So the states there are 76% La 5d, 8% La 4f, 2% Cu 3d and 14% in other orbitals. The d shell of La is wide enough to take in part of its neighbours' states, so its share can be too high. The f shell of La is empty in the free atom, so its share depends much on the projection. All the states, of both spins, per eV and atom: 0.835 at the Fermi level. Below it they average 1.152 over 0.3 eV and 1.019 over 1.5 eV, and above it 1.103 and 1.459. Within 1.5 eV of the Fermi level, and averaged over about 0.1 eV, that density is highest (1.98) at +1.45 eV. It is lowest (0.50) at −1.15 eV."]}, "run_times": {"this_property": ["Our DFT code, r²SCAN single point with density of states, 4 runs (20 atoms, 640-point k-mesh for the density of states, spin-polarised): from 8.3 min to 13 min (both of those: 96 k-points) on 16 vCPUs, summing to 45 min."]}}